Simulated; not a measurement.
{"material": "amorphous SiO₂/largely crystalline HfO₂ with an oxide layer of 75% Al and 25% P", "family": "dipole layers between amorphous silica and largely crystalline hafnia", "design": {"dopant": "Al", "codopant": "P", "share": 25}, "added_cations_1e14_per_cm2": {"Al": 5.44, "P": 1.81}, "method": "Learned potentials made this structure. NEP89 quenched the two films, and PET-MAD relaxed them, and then, with every mass set to 25 u, melted the middle of the stack at 5000 K, held it at 3200 K for 4.5 ps, cooled it to 1400 K in 9 ps and then to 100 K, and relaxed it. r²SCAN at 500 eV (PAW, Γ point, dipole correction) then relaxed it for up to 12 steps, towards 0.12 eV/Å. Atoms tagged 0 stayed where the potentials put them, and those tagged 2 moved as one body. The undoped stacks' and crystalline oxides' values were calculated beforehand in the DFT code, with the same PAW files. A threshold shift is the vacuum step of a blank, which is the same stack with a layer of HfO₂, less this stack's. In trials with P alone, no chain of bonds joined the silica to the hafnia in 3 of 16 cells. The shift of such a cell is that of two separate faces with the oxide between them, and not of a bonded gate stack.", "check_against_measurements": "This method missed its check: for six elements, differences between mean shifts were 0.32 V off, where 0.25 was allowed and predicting no change gives 0.44. That supports a large change's direction, and not its size. The other quantities are unchecked. Measured with Al alone, in other stacks: +40 mV for each 10¹⁴/cm² (Suarez-Segovia et al., IEEE Electron Device Letters), and +0.12 V for 0.56 nm of its oxide (Zheng et al., IEEE Transactions on Electron Devices, 2022). No measured shift was compared for P.", "limits": "There is no silicon channel, gate metal or fixed charge, and the layer was put at the interface by hand. The potentials have no explicit long-range electrostatics. PET-MAD's energies favour large dipoles more than r²SCAN's do, so it probably exaggerates differences between layers. The slab's free faces can set its gap. The melt's height is fixed by an assumed volume for each oxide, which the added thickness mostly repeats.", "note": "This is one small glass. Its step scatters from glass to glass by 0.6 to 1.2 V, depending on the layer, so only the mean of many is a prediction. A state's shares are as the DFT code divides it among the atoms, and another division would give other shares.", "zero_of_the_shifts": "The blank only adds HfO₂ to HfO₂, which should shift nothing, yet its vacuum step lies 0.26 ± 0.05 V from that of the stack with no layer, for an unknown cause. So the zero of these shifts is unsure by about that much, and those from the blank were mostly more negative than the measured ones.", "threshold_shift_of_all_cells_V": {"mean": 0.041, "standard_error": 0.094, "cells": 127, "mean_from_the_stack_with_no_layer": 0.302}, "r2SCAN": {"vacuum_step_hafnia_less_silica_eV": -1.304, "slab_gap_eV": 4.117, "highest_filled_state_shares": {"Si": 0.0, "O": 0.94, "Hf": 0.01, "Al": 0.0, "P": 0.04}, "lowest_empty_state_shares": {"Si": 0.0, "O": 0.4, "Hf": 0.59, "Al": 0.01, "P": 0.0}, "threshold_shift_V": 0.452, "largest_force_left_eV_per_angstrom": 0.117, "dopants": {"Al": {"effective_coordination_number": 3.91, "oxygen_bond_angstrom": 1.764, "share_of_its_oxygens_on_Si": 0.0, "share_of_its_oxygens_on_Hf": 0.74}, "P": {"effective_coordination_number": 3.89, "oxygen_bond_angstrom": 1.534, "share_of_its_oxygens_on_Si": 0.0, "share_of_its_oxygens_on_Hf": 0.5}}, "Si_O_Si_bridges": 48, "oxygens_on_one_Si": 0, "O_O_bonds": 0}, "structure_from_the_learned_potentials": {"cell_angstrom": [10.5, 10.5, 29.0], "elements": "Si O Si O O O O O O Si O O O O Si Si O Si O Si O O O O Si O Si Si O O Si O O Si Si Si O O O Si O Si O O O Si Si Si Si O O O O O O O O O O O Si Si O O Si O O Si O O O O O O O Hf Hf O O Hf O O O Hf O O Hf O Hf O O Hf O Hf O O Hf Hf O O Hf O O Hf O O O O Hf Hf Hf O O O O O Hf O Hf O O O O O O O O Hf Hf O O O Hf Hf Hf O O O O O O Hf Hf O Al O O Al O O O Al Al P O O O Al O Al O O O O P O", "tags": "0001010000110101000111100111100111110110010100100001100100011101111000111121211111212121212121111122121121212222111221222221121112212212122212221111111111111111111111", "positions_angstrom": [[9.522, 5.212, 6.449], [1.116, 10.161, 7.66], [8.882, 2.516, 6.443], [1.416, 9.908, 11.74], [2.77, 6.05, 5.617], [8.124, 2.98, 12.432], [8.828, 3.955, 5.666], [6.67, 3.954, 9.015], [2.35, 8.626, 5.735], [1.227, 9.735, 6.07], [0.366, 7.545, 12.519], [9.13, 5.509, 12.514], [7.623, 1.512, 6.176], [4.565, 8.287, 10.11], [9.323, 7.994, 6.389], [3.369, 4.426, 9.2], [2.025, 3.406, 5.355], [4.542, 7.228, 8.9], [2.175, 1.933, 7.405], [2.612, 0.394, 11.244], [8.568, 1.222, 10.532], [0.743, 1.863, 9.553], [2.21, 1.924, 11.759], [5.944, 7.46, 8.081], [6.15, 8.318, 6.701], [4.0, 10.306, 11.786], [9.365, 7.067, 12.06], [10.241, 8.036, 9.457], [2.764, 0.379, 9.616], [8.635, 5.38, 7.817], [1.447, 2.0, 5.948], [7.36, 9.403, 10.502], [6.164, 2.086, 10.941], [7.201, 9.243, 12.124], [9.171, 4.053, 11.793], [1.262, 2.869, 10.736], [1.71, 0.561, 5.227], [4.259, 3.118, 9.521], [5.751, 8.638, 12.469], [3.375, 7.465, 6.185], [9.518, 6.581, 5.607], [7.524, 1.64, 11.72], [7.717, 8.217, 6.281], [4.228, 5.758, 9.534], [3.365, 7.484, 7.811], [2.111, 4.739, 6.331], [1.515, 8.272, 11.632], [8.258, 4.146, 8.792], [6.875, 0.624, 7.342], [3.033, 4.495, 7.626], [9.944, 7.774, 7.895], [7.34, 0.31, 12.659], [0.121, 3.268, 11.831], [5.924, 9.937, 6.794], [8.842, 2.826, 8.04], [9.894, 9.585, 9.794], [4.935, 7.755, 5.73], [0.576, 4.932, 6.829], [10.242, 9.147, 5.701], [1.254, 7.851, 10.054], [8.469, 10.312, 9.741], [5.79, 2.658, 9.466], [5.98, 1.523, 8.334], [9.312, 7.105, 10.422], [4.361, 8.699, 11.659], [8.943, 4.3, 10.222], [8.307, 8.163, 12.635], [1.67, 0.915, 8.558], [10.326, 1.927, 6.071], [8.086, 10.448, 8.187], [2.026, 4.152, 10.107], [3.007, 7.914, 12.14], [1.284, 1.077, 20.118], [8.728, 1.001, 20.05], [1.504, 4.641, 23.768], [3.18, 1.964, 19.547], [8.509, 6.086, 22.238], [3.108, 7.535, 18.166], [8.696, 8.775, 19.777], [8.149, 4.887, 18.391], [5.037, 1.31, 20.145], [8.526, 3.57, 19.945], [6.752, 2.25, 21.762], [6.893, 2.13, 19.678], [1.497, 2.198, 23.706], [1.715, 4.02, 15.813], [3.252, 3.493, 23.345], [1.507, 6.071, 20.083], [6.754, 3.5, 23.349], [1.458, 3.271, 18.69], [5.007, 9.892, 23.765], [3.432, 5.634, 19.412], [10.251, 7.493, 21.747], [10.211, 10.028, 19.286], [3.638, 5.018, 17.468], [10.391, 2.134, 15.014], [6.815, 7.844, 19.706], [1.481, 2.753, 14.125], [6.757, 10.22, 21.952], [8.51, 9.898, 23.763], [3.256, 8.982, 19.539], [3.257, 4.964, 21.953], [1.65, 4.629, 13.455], [3.666, 0.466, 16.31], [10.253, 10.219, 21.941], [3.179, 0.082, 18.386], [3.252, 2.243, 21.757], [4.848, 6.121, 12.955], [5.007, 0.835, 22.243], [10.257, 8.747, 23.331], [1.504, 0.832, 22.23], [10.246, 2.247, 21.751], [1.156, 6.839, 15.926], [7.054, 6.952, 17.963], [3.819, 3.784, 19.731], [8.505, 2.205, 23.714], [5.007, 6.082, 22.241], [3.371, 6.553, 15.039], [3.258, 8.745, 23.335], [6.767, 7.498, 21.756], [3.26, 7.492, 21.752], [3.259, 10.216, 21.944], [5.001, 4.644, 23.773], [1.214, 8.859, 19.992], [5.128, 6.323, 20.12], [1.506, 7.45, 23.7], [7.132, 4.939, 16.531], [10.187, 2.525, 19.391], [5.391, 3.932, 16.793], [8.516, 7.454, 23.713], [6.756, 4.971, 21.959], [5.225, 8.997, 19.716], [8.505, 0.839, 22.236], [1.506, 6.078, 22.234], [10.301, 7.144, 19.591], [5.0, 2.2, 23.718], [8.458, 6.218, 20.099], [5.012, 7.451, 23.711], [8.506, 4.648, 23.77], [10.256, 4.965, 21.949], [6.336, 3.724, 18.619], [6.762, 8.748, 23.341], [10.252, 3.494, 23.341], [1.508, 9.892, 23.755], [7.196, 6.704, 16.189], [8.723, 7.256, 15.673], [8.13, 0.783, 15.988], [2.447, 3.681, 17.313], [9.184, 3.189, 17.595], [10.409, 8.451, 17.902], [6.137, 2.269, 16.014], [10.087, 7.202, 16.675], [9.521, 1.823, 16.475], [4.81, 6.075, 14.412], [4.882, 4.635, 14.986], [3.696, 2.398, 17.398], [2.893, 9.262, 15.926], [1.849, 5.547, 14.876], [6.792, 0.917, 18.057], [2.721, 7.638, 16.404], [5.778, 6.992, 15.206], [5.653, 10.404, 16.092], [10.298, 0.973, 17.879], [9.892, 5.929, 17.961], [6.715, 0.932, 16.525], [2.863, 1.545, 14.87]]}, "structure_after_r2SCAN": {"cell_angstrom": [10.5, 10.5, 29.0], "elements": "Si O Si O O O O O O Si O O O O Si Si O Si O Si O O O O Si O Si Si O O Si O O Si Si Si O O O Si O Si O O O Si Si Si Si O O O O O O O O O O O Si Si O O Si O O Si O O O O O O O Hf Hf O O Hf O O O Hf O O Hf O Hf O O Hf O Hf O O Hf Hf O O Hf O O Hf O O O O Hf Hf Hf O O O O O Hf O Hf O O O O O O O O Hf Hf O O O Hf Hf Hf O O O O O O Hf Hf O Al O O Al O O O Al Al P O O O Al O Al O O O O P O", "tags": "0001010000110101000111100111100111110110010100100001100100011101111000111121211111212121212121111122121121212222111221222221121112212212122212221111111111111111111111", "positions_angstrom": [[9.522, 5.212, 6.449], [1.116, 10.161, 7.66], [8.882, 2.516, 6.443], [1.504, 9.851, 11.679], [2.77, 6.05, 5.617], [8.2, 2.956, 12.431], [8.828, 3.955, 5.666], [6.67, 3.954, 9.015], [2.35, 8.626, 5.735], [1.227, 9.735, 6.07], [0.454, 7.505, 12.484], [9.173, 5.504, 12.523], [7.623, 1.512, 6.176], [4.594, 8.308, 10.086], [9.323, 7.994, 6.389], [3.393, 4.425, 9.189], [2.025, 3.406, 5.355], [4.542, 7.228, 8.9], [2.175, 1.933, 7.405], [2.672, 0.331, 11.141], [8.593, 1.208, 10.516], [0.77, 1.837, 9.58], [2.321, 1.88, 11.646], [5.944, 7.46, 8.081], [6.15, 8.318, 6.701], [4.059, 10.295, 11.724], [9.426, 7.06, 12.078], [10.268, 8.021, 9.456], [2.818, 0.341, 9.532], [8.635, 5.38, 7.817], [1.447, 2.0, 5.948], [7.388, 9.388, 10.504], [6.2, 2.084, 10.941], [7.255, 9.235, 12.127], [9.217, 4.054, 11.782], [1.296, 2.89, 10.722], [1.71, 0.561, 5.227], [4.271, 3.112, 9.516], [5.793, 8.643, 12.486], [3.375, 7.465, 6.185], [9.518, 6.581, 5.607], [7.567, 1.64, 11.711], [7.717, 8.217, 6.281], [4.23, 5.766, 9.539], [3.365, 7.484, 7.811], [2.111, 4.739, 6.331], [1.595, 8.213, 11.591], [8.258, 4.146, 8.792], [6.875, 0.624, 7.342], [3.033, 4.495, 7.626], [9.944, 7.774, 7.895], [7.377, 0.307, 12.652], [0.191, 3.351, 11.784], [5.924, 9.937, 6.794], [8.842, 2.826, 8.04], [9.923, 9.574, 9.79], [4.935, 7.755, 5.73], [0.576, 4.932, 6.829], [10.242, 9.147, 5.701], [1.301, 7.822, 10.014], [8.493, 10.297, 9.734], [5.805, 2.658, 9.472], [5.98, 1.523, 8.334], [9.356, 7.098, 10.437], [4.427, 8.696, 11.638], [8.936, 4.302, 10.221], [8.388, 8.188, 12.639], [1.67, 0.915, 8.558], [10.326, 1.927, 6.071], [8.086, 10.448, 8.187], [2.034, 4.153, 10.051], [3.099, 7.853, 12.122], [2.384, 0.796, 19.6], [9.822, 0.718, 19.546], [2.614, 4.365, 23.246], [4.285, 1.673, 19.034], [9.619, 5.81, 21.716], [4.193, 7.258, 17.629], [9.783, 8.478, 19.261], [9.23, 4.591, 17.871], [6.145, 1.025, 19.625], [9.619, 3.298, 19.446], [7.862, 1.974, 21.24], [7.996, 1.843, 19.156], [2.607, 1.922, 23.184], [2.78, 3.848, 15.397], [4.362, 3.217, 22.823], [2.613, 5.791, 19.56], [7.864, 3.224, 22.827], [2.539, 3.009, 18.205], [6.117, 9.616, 23.243], [4.547, 5.347, 18.905], [11.361, 7.217, 21.225], [11.304, 9.737, 18.794], [4.787, 4.733, 16.971], [11.46, 1.812, 14.607], [7.918, 7.545, 19.185], [2.532, 2.516, 13.809], [7.867, 9.944, 21.43], [9.62, 9.622, 23.241], [4.359, 8.68, 19.023], [4.367, 4.688, 21.431], [2.579, 4.359, 12.988], [4.795, 0.187, 15.825], [11.363, 9.943, 21.419], [4.305, -0.211, 17.883], [4.362, 1.967, 21.235], [5.85, 5.893, 12.46], [6.117, 0.559, 21.721], [11.367, 8.471, 22.809], [2.614, 0.556, 21.708], [11.356, 1.971, 21.229], [2.188, 6.633, 15.393], [8.122, 6.59, 17.457], [4.912, 3.497, 19.203], [9.615, 1.929, 23.192], [6.117, 5.806, 21.719], [4.399, 6.27, 14.549], [4.368, 8.469, 22.813], [7.877, 7.222, 21.234], [4.37, 7.216, 21.23], [4.369, 9.94, 21.422], [6.111, 4.368, 23.251], [2.315, 8.564, 19.467], [6.24, 6.028, 19.602], [2.616, 7.174, 23.178], [8.225, 4.606, 15.972], [11.286, 2.248, 18.907], [6.477, 3.621, 16.25], [9.626, 7.178, 23.191], [7.866, 4.695, 21.437], [6.33, 8.69, 19.198], [9.615, 0.563, 21.714], [2.616, 5.802, 21.712], [11.407, 6.849, 19.063], [6.11, 1.924, 23.196], [9.564, 5.928, 19.58], [6.122, 7.175, 23.189], [9.616, 4.372, 23.248], [11.366, 4.689, 21.427], [7.43, 3.409, 18.07], [7.872, 8.472, 22.819], [11.362, 3.218, 22.819], [2.618, 9.616, 23.234], [8.241, 6.379, 15.681], [9.738, 7.009, 15.174], [9.182, 0.492, 15.45], [3.553, 3.431, 16.853], [10.241, 2.874, 17.111], [11.483, 8.173, 17.39], [7.086, 1.869, 15.507], [11.12, 6.955, 16.152], [10.566, 1.493, 16.026], [5.825, 5.787, 13.918], [5.904, 4.328, 14.452], [4.762, 2.118, 16.915], [3.954, 9.024, 15.415], [2.847, 5.318, 14.369], [7.902, 0.615, 17.543], [3.76, 7.398, 15.882], [6.801, 6.663, 14.741], [6.764, 9.985, 15.632], [11.382, 0.673, 17.393], [10.96, 5.655, 17.417], [7.775, 0.577, 16.016], [3.962, 1.316, 14.444]]}, "run_times": ["melt and quench of 2 cells with the learned potential PET-MAD, 64 runs (166 atoms): 2,057 to 5,194 s each on 4 vCPUs (AMD EPYC, Intel Xeon).", "r²SCAN relaxation, 127 runs (166 atoms): 99 to 726 s each on 16 vCPUs (AMD EPYC, Intel Xeon).", "HSE06 single point, 4 runs (166 atoms): 439 to 823 s each on 16 vCPUs (AMD EPYC, Intel Xeon)."]}